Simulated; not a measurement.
{"formula": "Y2MgTe4", "space_group": "Fd-3m", "property": "refractive index and optical absorption", "method": {"name": "r²SCAN+rVV10 by independent particles, moved to HSE06's gap, without excitons, local fields, phonons or spin–orbit coupling", "program": "dft", "known_error": "In our tests on 54 crystals with direct gaps over 1.2 eV, it missed the refractive index measured below the gap by 3% on average, while Abbe numbers were about a quarter too high, and absorption near the edge was often only half the measured."}, "notes": ["If p, d or f levels of Te form a band edge, spin–orbit coupling mixes them, which can brighten a weak or forbidden transition, though not one that parity forbids.", "The onsets share the error of HSE06's gap. In our tests on 150 semiconductors to which it gave 1 to 4 eV, HSE06 missed the measured gap by 0.3 eV on average, and was up to about 1 eV too narrow in ionic ones.", "The remaining notes are on the crystal's structure and ground state.", "Without spin–orbit coupling, a narrow gap in r²SCAN+rVV10 of a compound of Sb, Te, Hg or Tl can be too wide as well as too narrow.", "With spin–orbit coupling a gap in r²SCAN+rVV10 is usually too narrow, so it needn't be nearer the real one than the gap without."], "caution": "Some of these results are doubtful; see the notes after them.", "structure": {"origin_choice": 2, "cell": {"a": 12.484}, "sites": [["Y", "16c", 0, 0, 0], ["Mg", "8b", 0.375, 0.375, 0.375], ["Te", "32e", 0.246, 0.246, 0.246]], "relaxed_in": "r²SCAN+rVV10", "starting_structure": "a calculated one, made by putting other elements into a structure from the Materials Project or the Crystallography Open Database and relaxing it with the learned potential PET-OMat"}, "values": {"refractive_index_at_long_wavelengths": 2.64, "electronic_permittivity": 6.96, "refractive_index_at_589_nm": 3.03, "abbe_number": null, "onset_of_direct_absorption_at_1_per_μm_eV": 2.26, "onset_above_band_gap_eV": 0.96, "onset_of_direct_absorption_at_10_per_μm_eV": 2.78, "direct_absorption_at_589_nm_per_μm": 0.61, "efficiency_of_an_ideal_solar_cell_0.5_μm_thick_by_direct_absorption_percent": 11.0}, "ground_state": {"method": "r²SCAN+rVV10", "program": "dft", "energy_above_hull_meV_per_atom": 12, "magnetic_order": "none"}, "notes_on_the_results": {"notes": ["Every transition is moved up by 0.29 eV, which makes the least direct gap 1.30 eV, as in HSE06. That is also its band gap.", "The transition across r²SCAN+rVV10's least direct gap, at Γ, is weak: its Kane energy 2|p|²/m is 0.09 eV, as a mean over polarisations. That is summed over the 3 transitions within about 0.03 eV of the lowest. The first transition at that point whose mean Kane energy is 1 eV or more lies 1.49 eV higher.", "Direct absorption that is under 1 per μm, but can still matter in a thick piece, begins at the least direct gap of 1.30 eV.", "Up to 8 eV, the mean ε₂, smoothed, has peaks of 11 at 3.1 eV and 10 at 5.0 eV.", "Light of 589 nm lies above the direct gap, so the index there is the real part of a complex one, which we haven't tested and which can change fast with the wavelength. The index rises by 0.4898 from 656 to 486 nm, for an Abbe number of 4.1, which doesn't count, since the crystal absorbs at or near those wavelengths.", "Sunlight (AM1.5G) offers 35.8 mA/cm² above the band gap of 1.30 eV, of which a film 500 nm thick on a mirror, with no reflection at its front, absorbs 12.3. With only the radiative loss of a perfect absorber with that gap, a film's efficiency would be 11.0%.", "Spin–orbit coupling, which is left out, narrows the least direct gap by 0.31 eV, and may move the onsets by as much. The absorption at 589 nm could then be much stronger. A solar cell's efficiency could be far from this one."]}, "run_times": {"this_property": ["HSE06 single point with band energies (14 atoms, 3×3×3 k-mesh, bands at 1 k-point): 24 s on 16 vCPUs (AMD EPYC).", "r²SCAN+rVV10 single point with independent-particle optics, 2 runs (14 atoms, 4×4×4 k-mesh): 28 s (1 k-point for the optics, 44 empty bands) and 4.0 min (103 empty bands) on 4 vCPUs (AMD EPYC).", "Together these used 24 vCPU-minutes."]}}